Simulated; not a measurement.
{"formula": "Li4SnGeO6", "space_group": "C2", "property": "Bader charges", "method": {"name": "r²SCAN, with Bader's analysis of the density", "program": "our DFT code", "known_error": "In our tests on over 100 crystals, our DFT code's and VASP's mean charges of an element differed by 0.01 e in the median, and by about 0.3 e at most, in perchlorates, where our DFT code's match a calculation with all the electrons."}, "notes": ["A Bader charge is not an oxidation state: in a salt it's usually smaller, and in an alloy it also counts how the atoms share the space.", "Our own script averages the atoms' charges, and gives any maximum of the density on a bond between two like atoms of a non-metal or metalloid to those atoms.", "The values leave out spin–orbit coupling.", "The remaining notes are on the crystal's structure and ground state.", "The gap in r²SCAN is typically 20 to 30% too narrow, by our tests."], "structure": {"cell": {"a": 5.123, "b": 8.912, "c": 5.112, "beta": 109.08}, "sites": [["Li", "2a", 0, 0, 0], ["Li", "2a", 0, 0.3119, 0], ["Li", "2a", 0, 0.6787, 0], ["Li", "2b", 0, 0.8334, 0.5], ["Sn", "2b", 0, 0.4992, 0.5], ["Ge", "2b", 0, 0.1655, 0.5], ["O", "4c", 0.2184, 0.3226, 0.73], ["O", "4c", 0.2326, 0.1606, 0.2743], ["O", "4c", 0.2366, 0.0174, 0.7284]], "relaxed_in": "r²SCAN", "starting_structure": "a calculated one from the Open Quantum Materials Database"}, "values": {"mean_charges_e": {"Li": 0.9, "Sn": 2.52, "Ge": 2.47, "O": -1.43}, "mean_basin_volumes_Å3": {"Li": 3.0, "Sn": 9.6, "Ge": 6.1, "O": 13.8}}, "ground_state": {"method": "r²SCAN", "program": "our DFT code", "energy_above_hull_meV_per_atom": 11, "magnetic_order": "none"}, "run_times": {"this_property": ["Our DFT code, r²SCAN single point with Bader charges (12 atoms, 360 k-points): 26 s on 4 vCPUs (Intel Xeon)."]}}